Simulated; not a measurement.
{"formula": "Sr2BiScO6", "space_group": "P2_1/c", "property": "electronic permittivity and Born charges", "method": {"name": "HSE06 perturbation theory, with the ions held, on the structure from r²SCAN", "program": "dft", "known_error": "In our tests of HSE06 on 19 crystals without moments, the electronic permittivity was typically 2% from the measured one, and at worst 35% too low."}, "notes": ["The indices and the reflectance, at normal incidence, hold well below the gap and above the vibrations, and the polarisability is by Clausius and Mossotti's relation. A single permittivity is a mean over directions, and the single index and the reflectance follow from the mean electronic permittivity. The principal indices are listed lowest first, and the birefringence is their spread.", "Tensors have x along a and y in the plane of a and b, and a Born tensor is that of the atom at its site's listed position, with a row for each direction of the field. An element's sites are numbered in the structure's order.", "The structure's stability wasn't tested in HSE06.", "The values leave out spin–orbit coupling.", "The remaining notes are on the crystal's structure and ground state.", "The gap in r²SCAN is typically 20 to 30% too narrow, by our tests."], "structure": {"cell": {"a": 5.785, "b": 5.827, "c": 10.029, "beta": 125.2}, "sites": [["Sr", "4e", 0.2574, 0.0331, 0.7502], ["Bi", "2a", 0, 0, 0], ["Sc", "2d", 0.5, 0, 0.5], ["O", "4e", 0.1755, 0.0186, 0.2499], ["O", "4e", 0.252, 0.714, 0.0393], ["O", "4e", 0.3254, 0.2139, 0.0393]], "relaxed_in": "r²SCAN", "starting_structure": "a calculated one from the Alexandria database"}, "values": {"electronic_permittivity": 4.11, "refractive_index": 2.03, "principal_refractive_indices": [2.024, 2.028, 2.032], "birefringence": 0.008, "reflectance_below_the_gap": 0.115, "electronic_polarisability_Å3_per_formula_unit": 16.8, "electronic_permittivity_tensor": [[4.13, 0, 0.01], [0, 4.11, 0], [0.01, 0, 4.1]], "born_charges_e": [{"site": "Sr", "mean": 2.49, "tensor": [[2.54, -0.12, 0.05], [-0.15, 2.47, 0], [-0.04, -0.05, 2.46]]}, {"site": "Bi", "mean": 4.92, "tensor": [[4.91, -0.18, 0.32], [0.15, 4.93, 0.05], [-0.22, 0.07, 4.93]]}, {"site": "Sc", "mean": 4.52, "tensor": [[4.51, -0.37, -0.57], [0.33, 4.53, -0.05], [0.49, -0.16, 4.52]]}, {"site": "O1", "mean": -2.41, "tensor": [[-1.94, -0.03, 0.01], [-0.1, -1.77, -0.01], [-0.07, 0.02, -3.51]]}, {"site": "O2", "mean": -2.4, "tensor": [[-2.67, 0.79, 0.02], [0.87, -2.69, 0.03], [-0.02, 0.06, -1.83]]}, {"site": "O3", "mean": -2.41, "tensor": [[-2.64, -0.84, 0.05], [-0.81, -2.74, 0.08], [-0.01, 0.06, -1.84]]}]}, "ground_state": {"method": "r²SCAN", "program": "dft", "energy_above_hull_meV_per_atom": 0, "magnetic_order": "none"}, "run_times": {"this_property": ["HSE06 single point (20 atoms, 18 k-points): 16 s on 16 vCPUs (Intel Xeon).", "HSE06 DFPT permittivity and Born charges with their ground state (20 atoms, 18 k-points, further k-points of its own for the field's response): 68 s on 16 vCPUs (AMD EPYC).", "Together these used 22 vCPU-minutes."]}}